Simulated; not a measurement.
{"formula": "La3ZnGa2", "space_group": "P-3m1", "property": "optical response and colour of a metal", "method": {"name": "r²SCAN", "program": "dft", "known_error": "In our tests on 21 metals, its reflectance near 633 nm missed the measured one by 4 percentage points in the median, but by 19 to 28 in copper, TiN and AuAl₂, and in an earlier test by 38 in VN."}, "notes": ["The spectrum is that of independent particles, without local fields or spin–orbit coupling. The free electrons' damping isn't calculated, but taken as 0.1 eV. The transitions between bands are smeared by 0.1 eV, and their lifetimes, which would smooth peaks and dips, are left out.", "A reflectance is a flat surface's at normal incidence, and the colour is that of its mirror reflection in daylight. They and ε are means over polarisations. The film is free-standing and has that mean ε, and the sunlight is AM1.5G. The sphere is far smaller than the wavelength, and a value for a range is a mean over photon energy. The dip is the lowest clear local minimum from 390 to 750 nm, and its place is only rough.", "r²SCAN misplaces the f levels of La, so the transitions from or to them are unreliable.", "The lowest plasmon is taken as the first energy at which ε₁ rises through zero with an ε₂ under 2, or under 5 if that zero is sharp. The strongest peak of energy loss can lie far higher. Over 8 eV ε₁ often grazes zero, so the plasmon can be many eV wide, and another zero could have counted. Its energy hasn't been tested against measurement."], "values": {"unscreened_plasma_energy_of_free_electrons_eV": 2.91, "polarisation_of_plasmon_and_onset": "none, as they are those of the mean ε", "lowest_plasmon_eV": 12.29, "interband_onset_eV": null, "reflectance_percent": {"450 nm": 60, "550 nm": 63, "633 nm": 59, "650 nm": 59}, "permittivity_at_633_nm": {"ε1": -1.8, "ε2": 25}, "dip_in_reflectance": {"wavelength_nm": 650, "reflectance_percent": 58}, "interband_ε2": {"0.5 eV": 41, "0.75 eV": 27, "1 eV": 39, "1.25 eV": 40, "1.5 eV": 36, "2 eV": 26, "3 eV": 10, "5 eV": 7.1}, "plasmonic_quality_−ε1/ε2_at_633_nm": 0.07, "colour_CIELAB": {"L*": 83, "a*": -5, "b*": 2, "C*": 5}, "sunlight_absorbed_by_an_opaque_piece_percent": 39, "daylight_through_a_10_nm_film_percent": 18, "width_of_hyperbolic_range_eV": 0.0, "absorption_of_a_small_sphere_in_water_um2_per_um3": {"400 to 700 nm": 16, "700 to 1350 nm": 3.9}, "mean_interband_ε2_from_800_to_2500_nm": 35}, "structure": {"cell": {"a": 5.334, "c": 13.062}, "sites": [["La", "2c", 0, 0, 0.2491], ["La", "2d", "1/3", "2/3", 0.0816], ["La", "2d", "1/3", "2/3", 0.582], ["Zn", "2d", "1/3", "2/3", 0.3308], ["Ga", "1a", 0, 0, 0], ["Ga", "1b", 0, 0, 0.5], ["Ga", "2d", "1/3", "2/3", 0.8274]], "relaxed_in": "r²SCAN", "starting_structure": "a calculated one from the Alexandria database"}, "ground_state": {"method": "r²SCAN", "program": "dft", "energy_above_hull_meV_per_atom": 41, "magnetic_order": "none"}, "notes_on_the_results": {"notes": ["The mean ε₁ first rises through zero at 0.62 eV, but with an ε₂ of 29 that is too damped to count as a plasmon. The lowest zero that is sharp, or has little loss, is the plasmon at 12.29 eV.", "Up to 8 eV, the mean ε₂ of the transitions between bands has local peaks of 40 at 1.2 eV and 7.2 at 5.0 eV. It is already over 1 at 0.3 eV, the lowest energy that is looked at, so no onset is given. A clear window, in which it stays under 1 just above the plasmon, is looked for only where the plasmon lies under 5 eV.", "Between 0.5 and 5 eV, a small sphere of it in water absorbs with its most prominent peak at 4.44 eV, where its cross-section for each volume is 83 μm² per μm³ and ε is −1.8 + 5.1i. The sphere's plasmon needs ε₁ near −3.5 and a small ε₂."]}, "run_times": {"this_property": ["r²SCAN single point with independent-particle optics (12 atoms, 243 k-points, 235 bands, k·p interpolation between the k-points): 3.9 min on 4 vCPUs (AMD EPYC)."]}}